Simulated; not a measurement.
{"formula": "MnCu3", "space_group": "Pm-3m", "property": "dilute substitutional solute", "of": {"solute": "Si"}, "method": {"name": "r²SCAN supercell, relaxed in a fixed cell and corrected for its strain", "program": "dft", "known_error": "In pure non-magnetic metals, plain r²SCAN missed 22 measured heats of solution by 0.13 eV on average and up to 0.5, 32 changes of volume by 0.6 Å³ and up to 3.8, with transition metals' the worst, and 18 bindings with a vacancy by 0.07 eV and up to 0.2, and all three heats at saturation were 0.3 to 0.7 eV too high; no compound was checked; no magnet was checked in this functional."}, "notes": ["One atom of Si took the place of one of Cu or Mn in an antiferromagnetic supercell of 64 atoms that repeats every 10.3 Å, and the atoms were relaxed in the fixed cell. Each of three unlike sites was calculated.", "No site between the atoms was calculated. Each relaxation kept its starting symmetry, so a lower form with less would have been missed. Zero-point motion and the entropy of vibrations are left out.", "The remaining notes are on the crystal's structure and ground state.", "r²SCAN can give a metal moments that are too large, or that the real one lacks, and can choose the wrong order."], "caution": "The crystal's structure or ground state is in some doubt; see the notes after the results.", "values": {"replaces": "Cu", "heat_of_solution_from_its_element_eV": -0.53, "chemical_potential_of_the_replaced_atom_for_that_heat_from_its_element_eV": 0.0, "heat_of_solution_at_saturation_eV": 0.24, "change_of_volume_Å3_per_solute_atom": -0.8, "solute_moment_μB": 0.1}, "structure": {"cell": {"a": 3.673}, "sites": [["Mn", "1a", 0, 0, 0], ["Cu", "3c", 0, 0.5, 0.5]], "relaxed_in": "r²SCAN", "starting_structure": "an ordered model of a disordered alloy, made by putting other elements into a structure from the Materials Project or the Crystallography Open Database and relaxing it with the learned potential PET-OMat"}, "ground_state": {"method": "r²SCAN", "program": "dft", "energy_above_hull_meV_per_atom": 51, "magnetic_order": "antiferromagnetic"}, "notes_on_the_results": {"notes": ["Its heat of solution on Cu is −0.53 eV, counted from Si (space group Fd-3m), so dissolving it gives off heat. That is for the growth of the host that favours the solute most, with a chemical potential, counted from the element at 0 K, of 0.00 eV for Cu, in equilibrium with solid Mn₂Cu from our own calculations. It would be −0.50 eV on Mn and −0.47 eV on Cu, in the growth that favours each. At saturation the heat on Cu is 0.24 eV, with chemical potentials, counted from the elements at 0 K, of −0.77 eV for Si and 0.00 eV for Cu, in equilibrium with solid MnCu₄ (structure by analogy) and solid Mn₂Cu₃Si from our own calculations. That heat depends on how stable solid MnCu₄ and solid Mn₂Cu₃Si really are, for which only a predicted structure was used. The higher that is, the less dissolves. The host lies 51 meV per atom above its competing phases, which set the chemical potentials. Its own atoms' are on average that much higher, and one element's may be several times that, which would shift the heats.", "Relaxing moves the nearest atoms: 4 Mn by 0.01 Å inwards on average; 8 Cu by 0.01 Å outwards on average. By the cell's stress and the host's bulk modulus, each atom of Si would shrink the crystal by 0.8 Å³, or 6% of a mean atom's volume. The Si has a moment of 0.12 μB. A real solute's may fluctuate or be screened, which this calculation can't show, and its size and heat depend on it. The cell has a net moment of 0.49 μB, along the solute's.", "The remaining notes are on the crystal's structure and ground state.", "Another structure of this formula, one from the Materials Project in space group P6_3/mmc, lies 16 meV per atom below the crystal.", "In its magnetic order, a distortion strains the crystal by up to 1.4%, which is averaged out in the structure that is given."]}, "run_times": {"this_property": ["Choice of a supercell: 2 s on 16 vCPUs (AMD EPYC).", "r²SCAN single point, 6 runs (spin-polarised): from 12 s (8 atoms, 1,600 k-points) to 8.2 min (64 atoms, 200 k-points) on 16 vCPUs (AMD EPYC), summing to 15 min.", "r²SCAN relaxation in a fixed cell, 6 runs (64 atoms, 3×3×3 k-mesh, spin-polarised, 4 steps): 52 s to 2.3 min each on 16 vCPUs (AMD EPYC), summing to 9.1 min.", "Together these used 6.4 vCPU-hours.", "Its runs, timed or not, include those on the perfect crystal, but not any shared ones behind its elements' energies and its competing phases."]}}